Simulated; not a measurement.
{"material": "amorphous Al₂SiO₅", "defect": "La in place of Al", "method": "These results are calculated by density functional theory, in the hybrid HSE06 unless a key names another functional. The film is modelled by 6 periodic cells, with no surface, which were chosen from 8 for a low energy, a wide gap and few dangling bonds. First the learned potential PET-MAD-S 1.6 quenched them from the melt at about 70 K/ps, with springs to keep hot anions from pairing. r²SCAN then aged each by keeping whichever of over 100 local disturbances lowered it, and r²SCAN+rVV10 relaxed it to zero stress. Plain r²SCAN then relaxed its atoms once more. Each site is a random Al atom of a cell. The film only relaxes about the defect, and isn't melted or annealed with it, so an impurity that was there during growth may be bonded otherwise. Our plane-wave PAW DFT code relaxed each charge at fixed volume and spin, first in r²SCAN (500 eV) from distorted starts and from the neighbouring charges' structures, and then in HSE06 (450 eV) from the best of those, at the k-point (¼, ¼, ¼), with Γ too for the band edges. Spin–orbit coupling and zero-point motion are left out. Charged cells have Kumagai and Oba's correction, and vertical levels that of Gake et al., both in our own code, with the film's dielectric constants from perturbation theory in r²SCAN, at Γ in one to three of its cells.", "known_error": "In our tests, mostly on vacancies, H and main-group guests in oxides and nitrides, a site's thermodynamic level in HSE06 moved by 0.05 eV in VASP at the same structures (root mean square), by 0.2 in a cell four times as large, and by 0.2 with 60% more starts, which moved a mean of six sites by 0.1. Most hardly moved, and a few by 1 eV or more. Those starts moved HSE06's vertical levels by 0.4 eV, and formation energies in both HSE06 and r²SCAN by 0.2, apart from two sites in Si₃N₄. Where we compared them, HSE06's gaps of such cells lay from about 1.5 eV under measured ones (SiO₂ and AlN) to about 1 over (Nb₂O₅), so whether a level near an edge is in a real film's gap isn't settled.", "check_against_measurements": "In HSE06, eleven vertical levels in amorphous oxides were 0.9 eV from measured absorption, photoemission and detrapping energies (root mean square), which misses our bar of 0.6, though an absorption also has the attraction that these leave out. The error in a change was 1.2 eV, against 2.1 for predicting none. HSE06's thermodynamic levels in two silicate glasses failed against redox potentials in melts: under 80% of pairs were in order, and changes were worse than predicting none. A melt compensates each charge and these cells don't, and the errors follow the defect's charge, by about 1 eV for each unit.", "warnings": ["Some of these results are doubtful; see the notes after them."], "definitions": "A level is the Fermi level at which two relaxed charges are equal in energy, whatever barrier lies between them. A vertical level keeps the atoms of its first charge, and has no attraction between electron and hole. Each method's edges are its own highest filled and lowest empty levels of the same cell with nothing added. They can be tail states, and they and the film's own traps can lie on the miscoordinated atoms that a fast quench leaves. U is the level at which a charge gains an electron less that at which it loses one. It is given only at sites where every carrier is on or beside the defect, and the spin on the La changes in both steps with no bond between anions made or broken, so its mean needn't be the difference of the mean levels. A carrier counts as spread if under about half of it lies in a sphere of 15 atoms' volume. So small a cell can't hold a shallow, hydrogen-like state. A state with no unpaired electron is spin-restricted. Each method has its own state of each charge, which is the lowest that it found, except that one with a spread carrier has to be 0.7 eV lower to count, and one with a carrier trapped elsewhere 0.5 eV. Charges that weren't tried can be lower, as the film itself can trap further carriers. A bond is any contact within 0.45 Å of the covalent radii's sum that no third atom bridges at over 80°. Formation energies have the Fermi level at the method's own valence edge, and exchange atoms with double hcp La and fcc Al. They leave out what the glass itself gained, where undoing the defect shows a gain. If the La held all the change, its formal valence would be the charge plus 3. An atom's spin or share is that in its Voronoi cell.", "charges_tried": ["+1", "0", "−1"], "site": "5 of 6", "place_angstrom": [3.4, 9.08, 6.55], "bonds_of_the_Al_that_was_there_in_r2scan": "O at 1.70, O at 1.77, O at 1.79, O at 1.79 Å", "the_host_cells_atoms_by_number_of_bonds_in_r2scan": {"Al": {"4": 16, "5": 10, "6": 2}, "O": {"2": 27, "3": 42, "4": 1}, "Si": {"4": 12, "5": 2}}, "structure_before_relaxing_made_from_the_r2scan_host": {"lattice_angstrom": [[11.009, -0.311, -0.228], [-0.307, 11.011, 0.206], [-0.23, 0.211, 10.823]], "positions_angstrom": {"Al1": [6.0, 6.7, 10.81], "Al2": [8.06, 6.81, 1.91], "Al3": [0.37, 4.8, 1.29], "Al4": [4.64, 6.06, 7.25], "Al5": [0.9, 2.07, 6.9], "Al6": [4.63, 9.27, 8.98], "Al7": [7.12, 8.75, 8.77], "Al8": [1.11, 8.43, 4.56], "Al9": [6.62, 0.71, 7.56], "Al10": [6.3, 3.85, 6.67], "Al11": [0.59, 6.85, 8.9], "Al12": [0.05, 7.91, 0.75], "Al13": [-0.31, 6.62, 5.74], "Al14": [2.68, 6.53, 0.57], "Al15": [4.84, 7.39, 2.57], "Al16": [1.22, 1.0, 9.64], "Al17": [4.71, 1.25, 10.15], "Al18": [0.21, 3.63, 4.38], "Al19": [6.1, 2.86, 4.04], "Al20": [9.0, 5.83, 9.9], "Al21": [4.12, 9.52, 1.2], "Al22": [1.09, 2.27, 1.63], "Al23": [0.47, 10.27, 6.88], "Al24": [3.29, 3.5, 5.77], "Al25": [4.14, 1.19, 2.29], "Al26": [9.71, 8.65, 3.17], "Al27": [2.98, 5.96, 4.7], "O28": [5.08, 4.39, 8.02], "O29": [6.64, 10.28, 4.28], "O30": [3.37, 5.22, 1.55], "O31": [9.57, 10.31, 3.63], "O32": [1.33, 3.64, 0.29], "O33": [3.64, 7.84, 1.3], "O34": [0.73, 3.86, 2.71], "O35": [11.27, 4.82, 8.83], "O36": [3.42, 10.2, 7.92], "O37": [9.53, 7.81, 12.54], "O38": [-0.74, 7.38, 10.05], "O39": [7.59, 7.9, 7.38], "O40": [7.44, 3.87, 5.0], "O41": [5.1, 1.23, 8.37], "O42": [0.92, 9.38, 3.14], "O43": [0.21, 7.14, 7.27], "O44": [4.15, 7.03, 4.07], "O45": [3.03, 1.08, 9.53], "O46": [4.92, 1.11, 3.83], "O47": [6.05, 10.01, 8.21], "O48": [10.23, 1.93, 3.92], "O49": [1.41, 6.71, 4.77], "O50": [5.23, 3.67, 2.74], "O51": [3.39, 5.31, 6.29], "O52": [10.36, 1.86, 0.96], "O53": [8.44, 0.55, 7.99], "O54": [6.32, 5.76, 6.58], "O55": [4.77, 2.99, 10.34], "O56": [8.71, 6.09, 5.76], "O57": [4.83, 5.66, 10.19], "O58": [2.82, 4.45, 9.2], "O59": [7.4, 10.8, 1.78], "O60": [1.57, 0.4, 7.8], "O61": [1.4, 3.33, 5.67], "O62": [1.69, 9.21, 6.05], "O63": [8.33, 5.56, 3.1], "O64": [8.27, 5.51, 8.35], "O65": [9.5, 4.51, 11.1], "O66": [4.2, 7.79, 7.51], "O67": [3.07, 4.32, 4.02], "O68": [7.25, 2.01, 3.01], "O69": [2.05, 7.24, 9.79], "O70": [1.07, 2.61, 8.75], "O71": [1.05, 0.82, 2.86], "O72": [1.0, 6.44, 1.28], "O73": [7.39, 2.65, 7.45], "O74": [6.27, 0.85, 5.9], "O75": [1.58, 0.84, 0.61], "O76": [9.24, 2.78, 9.27], "O77": [4.27, 9.83, 5.28], "O78": [5.08, 3.29, 5.51], "O79": [5.79, 8.08, 9.75], "O80": [0.28, 11.6, 5.72], "O81": [7.87, 8.38, 2.93], "O82": [10.21, 4.68, 4.69], "O83": [-0.73, 11.54, 9.81], "O84": [3.08, 2.0, 6.83], "O85": [10.14, 2.19, 6.81], "O86": [8.45, 9.37, 9.63], "O87": [7.81, 2.2, 0.4], "O88": [6.2, 6.7, 1.74], "O89": [7.98, 6.28, 0.12], "O90": [10.38, 7.8, 4.56], "O91": [9.98, 9.68, 7.44], "O92": [5.42, 9.14, 2.36], "O93": [0.95, 9.41, 0.73], "O94": [3.01, 2.53, 2.1], "O95": [3.02, 10.62, 2.09], "O96": [5.51, 1.0, 1.14], "O97": [4.38, 10.29, 10.47], "Si98": [3.69, 4.0, 2.53], "Si99": [7.77, 6.37, 7.09], "Si100": [7.14, 1.33, 1.6], "Si101": [8.93, 2.17, 7.82], "Si102": [6.91, 9.68, 2.84], "Si103": [8.55, 4.94, 4.53], "Si104": [4.4, 4.27, 9.52], "Si105": [9.3, 10.37, 8.72], "Si106": [1.29, 10.52, 1.91], "Si107": [3.41, 0.83, 7.93], "Si108": [1.3, 4.02, 9.49], "Si109": [9.34, 2.64, 0.05], "Si110": [5.34, 10.96, 4.97], "Si111": [10.85, 0.48, 3.82], "La112": [3.4, 9.08, 6.55]}}, "gap_in_hse06_ev": 5.68, "gap_in_r2scan_ev": 4.56, "levels": [{"charges": "+1/0", "above_valence_edge_in_hse06_ev": 0.66, "below_conduction_edge_in_hse06_ev": 5.02, "above_valence_edge_in_r2scan_ev": -0.09, "notes_on_hse06": ["Here the spin changes on the atoms beside the La, and hardly on the La itself."]}, {"charges": "0/−1", "above_valence_edge_in_hse06_ev": 5.56, "below_conduction_edge_in_hse06_ev": 0.12, "above_valence_edge_in_r2scan_ev": 4.64, "notes_on_hse06": ["Here a carrier lies mainly on the film's atoms beyond the defect's first neighbours at charge −1, in a trap that the film has anyway or that the defect made."]}], "vertical_levels": [{"from_charge": "+1", "to_charge": "0", "above_valence_edge_in_hse06_ev": 3.32, "below_conduction_edge_in_hse06_ev": 2.36}], "states_in_hse06": [{"charge": "+1", "unpaired_electrons": 1, "carriers": "on or beside the defect", "lowest_of_the_charges_tried_at_fermi_levels": "below 0.66 eV", "formation_energy_in_r2scan_ev": -0.24, "correction_included_in_hse06_ev": 0.47, "bonds_of_the_added_La": "O at 2.21, O at 2.31, O at 2.42, O at 2.46, O at 2.67, O at 2.69, O at 2.72, O at 2.79 Å", "atoms_with_most_spin": [{"atom": "O77", "spin": 0.86, "from_the_added_atom_angstrom": 2.7, "bonds": "Si at 1.68, La at 2.72 Å"}], "other_minima": [{"uncorrected_energy_over_this_in_hse06_ev": 0.4, "unpaired_electrons": 1, "carriers": "some trapped elsewhere in the film"}, {"uncorrected_energy_over_this_in_hse06_ev": 0.47, "unpaired_electrons": 1}], "unpaired_electrons_tried_in_either_method": [1], "starts": {"HSE06": 3, "r²SCAN": 9}, "largest_force_ev_per_angstrom": 0.04, "relaxed_positions_of_atoms_that_moved_over_0.15_angstrom": {"Al4": [4.85, 5.95, 7.61], "Al6": [4.78, 9.29, 8.93], "Al7": [7.25, 8.76, 8.93], "Al8": [0.98, 8.54, 4.41], "Al11": [0.37, 6.78, 8.95], "Al14": [2.57, 6.55, 0.45], "Al15": [4.76, 7.31, 2.38], "Al19": [6.17, 3.17, 3.95], "Al20": [8.97, 5.69, 9.97], "Al23": [0.32, 10.53, 6.77], "Al25": [4.0, 1.07, 2.31], "O28": [4.88, 4.03, 7.85], "O29": [6.36, 10.06, 4.35], "O33": [3.59, 7.82, 1.09], "O37": [9.4, 7.86, 12.46], "O39": [7.7, 7.72, 7.66], "O42": [0.73, 9.35, 2.93], "O44": [4.16, 7.09, 3.92], "O46": [4.54, 0.75, 3.88], "O47": [6.22, 9.99, 8.22], "O48": [10.2, 2.05, 3.82], "O49": [1.55, 6.92, 4.91], "O50": [5.24, 3.85, 2.66], "O51": [3.52, 5.56, 6.36], "O54": [6.43, 5.58, 6.82], "O57": [5.16, 5.6, 9.63], "O58": [2.87, 4.56, 9.39], "O59": [7.31, 10.79, 1.93], "O61": [1.46, 3.49, 5.71], "O62": [1.29, 9.47, 5.82], "O64": [8.5, 5.3, 8.36], "O66": [4.55, 7.64, 7.98], "O68": [7.01, 1.91, 3.14], "O69": [1.93, 7.26, 9.61], "O74": [6.12, 0.79, 5.92], "O76": [9.11, 2.75, 9.37], "O77": [4.25, 9.58, 5.67], "O79": [5.94, 8.23, 9.99], "O80": [0.21, 11.91, 5.73], "O83": [-0.71, 11.71, 9.72], "O85": [10.19, 2.35, 6.9], "O86": [8.59, 9.46, 9.7], "O87": [7.78, 2.18, 0.58], "O88": [6.13, 6.59, 1.63], "O90": [10.31, 7.68, 4.38], "O92": [5.34, 9.06, 2.25], "O93": [0.85, 9.44, 0.54], "O95": [2.92, 10.53, 1.98], "Si99": [7.88, 6.24, 7.22], "Si100": [7.01, 1.29, 1.69], "Si102": [6.75, 9.61, 2.88], "Si104": [4.44, 4.13, 9.42], "Si106": [1.21, 10.51, 1.78], "Si110": [5.15, 10.86, 5.06], "La112": [2.54, 8.05, 7.13]}}, {"charge": "0", "unpaired_electrons": 0, "lowest_of_the_charges_tried_at_fermi_levels": "above 0.66 eV and below 5.56 eV", "formation_energy_in_r2scan_ev": -0.32, "bonds_of_the_added_La": "O at 2.14, O at 2.26, O at 2.32, O at 2.41, O at 2.61, O at 2.76, O at 3.08 Å", "unpaired_electrons_tried_in_either_method": [0], "starts": {"HSE06": 2, "r²SCAN": 9}, "largest_force_ev_per_angstrom": 0.015, "relaxed_positions_of_atoms_that_moved_over_0.15_angstrom": {"Al4": [4.69, 5.84, 7.67], "Al7": [7.12, 8.71, 8.92], "Al8": [0.97, 8.44, 4.44], "Al10": [6.26, 3.7, 6.63], "Al13": [-0.58, 6.67, 5.87], "Al19": [6.09, 2.94, 3.91], "Al23": [0.36, 10.39, 6.84], "Al27": [3.24, 5.93, 4.66], "O28": [4.87, 3.94, 7.9], "O39": [7.56, 7.73, 7.59], "O42": [0.68, 9.38, 3.02], "O44": [4.54, 6.94, 4.15], "O46": [5.01, 1.29, 3.75], "O49": [1.9, 7.02, 4.62], "O50": [5.25, 3.78, 2.63], "O51": [3.51, 5.39, 6.33], "O54": [6.32, 5.54, 6.86], "O57": [5.16, 5.51, 9.7], "O58": [2.88, 4.48, 9.36], "O62": [1.31, 9.35, 5.86], "O64": [8.47, 5.37, 8.35], "O66": [4.4, 7.55, 7.99], "O77": [4.21, 10.03, 4.93], "O79": [5.84, 8.15, 10.0], "O80": [0.25, 11.78, 5.76], "O90": [10.32, 7.58, 4.39], "Si99": [7.75, 6.23, 7.23], "Si104": [4.44, 4.05, 9.47], "Si110": [5.37, 11.09, 4.87], "La112": [3.44, 8.46, 6.16]}}, {"charge": "−1", "unpaired_electrons": 1, "carriers": "some trapped elsewhere in the film", "lowest_of_the_charges_tried_at_fermi_levels": "above 5.56 eV", "formation_energy_in_r2scan_ev": 4.32, "correction_included_in_hse06_ev": -0.02, "bonds_of_the_added_La": "O at 2.12, O at 2.29, O at 2.31, O at 2.43, O at 2.70, O at 2.87, O at 3.16 Å", "atoms_with_most_spin": [{"atom": "Al8", "spin": 0.47, "from_the_added_atom_angstrom": 2.9, "bonds": "O at 1.79, O at 1.80, O at 1.83, O at 1.90 Å"}, {"atom": "La112", "spin": 0.1}], "other_minima": [{"uncorrected_energy_over_this_in_hse06_ev": 0.76, "unpaired_electrons": 1, "carriers": "on or beside the defect"}], "unpaired_electrons_tried_in_either_method": [1], "starts": {"HSE06": 3, "r²SCAN": 9}, "largest_force_ev_per_angstrom": 0.011, "relaxed_positions_of_atoms_that_moved_over_0.15_angstrom": {"Al4": [4.72, 5.85, 7.61], "Al8": [1.13, 8.41, 4.25], "Al19": [6.13, 2.97, 3.91], "Al23": [0.32, 10.35, 6.8], "O28": [4.94, 3.98, 7.91], "O37": [9.43, 7.91, 12.4], "O39": [7.59, 7.76, 7.56], "O42": [0.56, 9.45, 2.91], "O44": [4.3, 6.91, 4.13], "O46": [5.02, 1.3, 3.76], "O49": [1.5, 6.65, 4.88], "O50": [5.26, 3.81, 2.64], "O54": [6.36, 5.59, 6.82], "O57": [5.14, 5.51, 9.78], "O58": [2.89, 4.44, 9.35], "O62": [1.24, 9.3, 5.81], "O64": [8.45, 5.4, 8.36], "O66": [4.39, 7.54, 7.95], "O77": [4.26, 10.11, 5.11], "O79": [5.83, 8.14, 9.98], "O80": [0.24, 11.77, 5.75], "O90": [10.4, 7.59, 4.28], "O91": [9.85, 9.75, 7.39], "O93": [1.04, 9.41, 0.59], "Si104": [4.46, 4.06, 9.47], "Si107": [3.38, 0.69, 7.9], "Si110": [5.42, 11.14, 4.9], "La112": [3.35, 8.48, 6.12]}}], "notes_on_the_results": {"warnings": ["HSE06 often shares a hole between two O in silica, as at five of our six sites of Al there, where spin resonance finds it on one."]}}